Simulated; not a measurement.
{"formula": "C10H10Cu3N4O12", "space_group": "P2_1/c", "property": "band gap", "method": {"name": "HSE06, without phonons or spin–orbit coupling", "program": "dft", "known_error": "In our tests on nine magnetic oxides of copper, HSE06's gap was always wider than the measured one, by 1.4 eV on average."}, "notes": ["Excitations within a partly filled d shell can absorb light far below this gap.", "Coordinates of k are in the reciprocal axes of the conventional cell.", "The remaining notes are on the crystal's structure and ground state.", "r²SCAN binds monovalent Cu in oxides too weakly against divalent Cu and the metal, by about 0.1 eV for each Cu atom in our test against measurement. So it makes Cu₂O unstable against CuO and Cu, though the real one is stable.", "r²SCAN+rVV10 can choose the wrong magnetic order, or give one to a crystal that really has none."], "caution": "The crystal's structure or ground state is in some doubt; see the notes after the results.", "structure": {"cell": {"a": 11.614, "b": 9.601, "c": 6.673, "beta": 107.92}, "sites": [["Cu", "2a", 0, 0, 0], ["Cu", "4e", 0.3883, 0.0106, 0.168], ["C", "4e", 0.0337, 0.7261, 0.9005], ["C", "4e", 0.0933, 0.2375, 0.6063], ["C", "4e", 0.1875, 0.1426, 0.6445], ["C", "4e", 0.2867, 0.2257, 0.6522], ["C", "4e", 0.4171, 0.2008, 0.7112], ["O", "4e", 0.0782, 0.6147, 0.8662], ["O", "4e", 0.0918, 0.6567, 0.4378], ["O", "4e", 0.3128, 0.6224, 0.4396], ["O", "4e", 0.3215, 0.5969, 0.9092], ["O", "4e", 0.454, 0.0757, 0.7381], ["O", "4e", 0.4835, 0.1924, 0.2348], ["N", "4e", 0.1345, 0.132, 0.089], ["N", "4e", 0.2518, 0.1392, 0.117], ["H", "4e", 0.1845, 0.0321, 0.6692], ["H", "4e", 0.2284, 0.6422, 0.438], ["H", "4e", 0.2335, 0.5971, 0.8876], ["H", "4e", 0.3488, 0.7151, 0.4424], ["H", "4e", 0.3594, 0.558, 0.049]], "relaxed_in": "r²SCAN+rVV10", "starting_structure": "a measured one from the Crystallography Open Database"}, "values": {"band_gap_eV": 3.62, "gap_type": "direct", "valence_top_at": "zone-boundary point k = (0.5, 0, 0)", "conduction_bottom_at": "zone-boundary point k = (0.5, 0, 0)", "least_direct_gap_eV": 3.62, "sizes_of_the_largest_moments_within_atomic_spheres_μB": {"Cu": 0.77}}, "ground_state": {"method": "r²SCAN+rVV10", "program": "dft", "energy_above_hull_meV_per_atom": 156, "band_gap_eV": 1.55, "magnetic_order": "ferrimagnetic", "kind_of_order_is_decided_in_this_method": false}, "notes_on_the_results": {"notes": ["Both edges belong to the minority spin.", "The remaining notes are on the crystal's structure and ground state.", "The magnetic order is undecided, since the lowest states are too close to rank with confidence."]}, "run_times": {"this_property": ["HSE06 single point with band energies (78 atoms, 12 k-points, bands at 6 k-points, spin-polarised): 86 s on 32 vCPUs (AMD EPYC)."]}}